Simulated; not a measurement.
{"formula": "Mg8In3Ga2", "space_group": "Cmmm", "property": "Bader charges", "method": {"name": "r²SCAN, with Bader's analysis of the density", "program": "our DFT code", "known_error": "In our tests on over 100 crystals, our DFT code's and VASP's mean charges of an element differed by 0.01 e in the median, and by about 0.3 e at most, in perchlorates, where our DFT code's match a calculation with all the electrons."}, "notes": ["Sites are numbered by element in the order of the structure's list, and are given only where an element's atoms differ by 0.05 e or more.", "A Bader charge is not an oxidation state: in a salt it's usually smaller, and in an alloy it also counts how the atoms share the space.", "Our own script averages the atoms' charges, and gives any maximum of the density on a bond between two like atoms of a non-metal or metalloid to those atoms.", "Electrons between the atoms, as in an electride, count as an atom's unless the density has a maximum there."], "structure": {"cell": {"a": 9.274, "b": 14.236, "c": 4.58}, "sites": [["Mg", "4i", 0, 0.1269, 0], ["Mg", "4i", 0, 0.3467, 0], ["Mg", "8q", 0.2505, 0.1419, 0.5], ["In", "2c", 0.5, 0, 0.5], ["In", "4g", 0.2568, 0, 0], ["Ga", "4j", 0, 0.241, 0.5]], "relaxed_in": "r²SCAN", "starting_structure": "a calculated one from the Alexandria database"}, "values": {"mean_charges_e": {"Mg": 1.45, "In": -1.74, "Ga": -3.17}, "charges_of_unlike_sites_e": {"In1": -0.97, "In2": -2.12}, "mean_basin_volumes_Å3": {"Mg": 8.6, "In": 43.7, "Ga": 51.2}}, "ground_state": {"method": "r²SCAN", "program": "our DFT code", "energy_above_hull_meV_per_atom": 43, "magnetic_order": "none"}, "run_times": {"this_property": ["Our DFT code, r²SCAN single point with Bader charges (13 atoms, 288 k-points): 15 s on 16 vCPUs (AMD EPYC)."]}}